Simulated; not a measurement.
{"formula": "CsNa3Pa4O12", "space_group": "Im-3", "property": "band gap", "method": {"name": "HSE06, without phonons or spin–orbit coupling, but for the values that name the coupling", "program": "dft", "known_error": "In our three tests on gaps that end in an empty f level, HSE06 without spin–orbit coupling lay 0 to 1.1 eV above the measured optical gap."}, "notes": ["The change that spin–orbit coupling makes to the gap is from HSE06 made self-consistent with it.", "The remaining notes are on the crystal's structure and ground state.", "Few compounds of Pa have been made, so a missing competing phase is likelier than usual."], "structure": {"cell": {"a": 8.497}, "sites": [["Cs", "2a", 0, 0, 0], ["Na", "6b", 0, 0.5, 0.5], ["Pa", "8c", 0.25, 0.25, 0.25], ["O", "24g", 0, 0.2056, 0.2946]], "relaxed_in": "r²SCAN", "starting_structure": "a calculated one from the Alexandria database"}, "values": {"band_gap_eV": 4.99, "gap_type": "indirect", "valence_top_at": "Γ", "conduction_bottom_at": "H", "least_direct_gap_eV": 5.14, "least_direct_gap_at": "Γ", "band_gap_with_spin_orbit_eV": 4.35, "least_direct_gap_with_spin_orbit_eV": 4.46}, "ground_state": {"method": "r²SCAN", "program": "dft", "energy_above_hull_meV_per_atom": 28, "band_gap_eV": 3.43, "band_gap_with_spin_orbit_eV": 2.82, "magnetic_order": "none"}, "run_times": {"this_property": ["HSE06 single point with band energies, 2 runs (20 atoms, 3×3×3 k-mesh): 39 s (bands at 1 k-point) and 1.8 min (bands at 3 k-points) on 16 vCPUs (Intel Xeon).", "HSE06+SOC single point with band energies (20 atoms, 3×3×3 k-mesh, bands at 1 k-point): 2.4 min on 32 vCPUs (Intel Xeon).", "Together these used 1.9 vCPU-hours."]}}